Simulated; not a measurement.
{"fragment": "Al(CH3CH(CH2)CH3)3Cl", "formula": "AlC12H27Cl", "abbreviations": {"CH3CH(CH2)CH3": "isobutyl, C4H9"}, "face": "γ-TiAl(110)", "about": "Part of a network of reactions for the thermal atomic layer deposition of TiAl on itself. The slab was cut from the crystal at rev-vdW-DF2's lattice (a = 2.808, c = 4.064 Å), and is 8.4 Å thick, with its lowest 57% of atoms held and Al outermost. Its indices are those of the usual four-atom cell, whose a is √2 times that one. In rev-vdW-DF2 it had the lowest surface energy, by only 1 to 3%, of 8 endings of 5 low-index faces that aren't polar, each in its smallest cell, at chemical potentials midway between those of the film's equilibria with its two neighbouring solids. In rev-vdW-DF2's tests of this slab with Cl, CO and an adatom, a finer k-mesh than the energies' moved an energy of adsorption by up to 0.02 eV (1.3%), a wider cell (where the site was the same) by 0.02 eV (1.4%), and more held layers by 0.09 eV (6.0%), where the percentages are of those energies' mean size. The film is taken to be this form of the crystal, though it may grow in another, or be amorphous. The clean slab has no moment in rev-vdW-DF2, but r²SCAN+rVV10 has a magnetic state that is 5 meV an atom lower, which isn't used.", "method": "Plane-wave PAW DFT. rev-vdW-DF2 made the structures and vibrations, from starts that learned potentials proposed, and r²SCAN+rVV10, optB88-vdW and RPBE are single points on those structures. optB88-vdW is close kin to rev-vdW-DF2, so their agreement shows little, and RPBE has no dispersion, so it binds large fragments too weakly. A star marks what is adsorbed. Each fragment is alone in its cell on a clean face, where a film that grows is crowded and rough. Energies are electronic, with no zero-point energy unless they say so. The slab is Al64Ti48, with its lowest 64 atoms held, in a cell of 1.83 nm² by 30 Å, with a dipole correction. Its k-mesh is 2×2 shifted for structures and 2×2 shifted for energies, which are extrapolated from a Gaussian smearing of 0.2 eV. Each energy had a search for lower electronic states. rev-vdW-DF2's also tested for a magnet, and the other methods have spin only where it found one. Free molecules and solids were relaxed in rev-vdW-DF2 too, in cells and meshes of their own, and each method has one cutoff for them and the slab. Atoms count as bonded within 1.22 times the sum of their covalent radii plus 0.1 Å, and hollows of different stacking aren't told apart. Wavenumbers are with the slab held still, so by the reduced mass the stretch of a bond to one of its atoms is too low, by up to about half where that atom is much the lighter.", "search": "The learned potential PET-MAD relaxed 112 starts, which were made by docking it at random sites. It then tried 96 changes to the lowest. Another learned potential relaxed 144 more starts. DFT relaxed 4 of the proposed structures.", "known_errors": ["Against 9 binding energies of H, O and small molecules on Ru, Rh and Ir, derived from measurements, the mean absolute error was 0.33 eV (29% of the mean size) in rev-vdW-DF2, 0.49 (43%) in r²SCAN+rVV10, 0.33 (29%) in optB88-vdW and 0.29 (25%) in RPBE. In rev-vdW-DF2, all of them were too strong. RPBE's error is mostly that of NH₃ and two alkanes, which it binds too weakly or not at all. In rev-vdW-DF2, 7 differences between them of over 0.2 eV (0.61 on average) were 25% off, and 100% had the right sign. So rev-vdW-DF2 missed our pass mark (0.2 eV and 25%, with differences under 50% off and 85% right in sign). Trends between faces are barely tested. No measured case had a halogen, a precursor or a large ligand, or was on Mo or a compound.", "In all 26 whole reactions that were checked against tabulated enthalpies (of metal halides, carbonyls and RuO₄), all four methods put the way from the gaseous precursor to the film too far uphill, by a mean 1.6 to 1.9 eV a molecule (47% to 57% of the mean size). Their spread doesn't show this error, and how it's shared among the steps is unknown.", "A random 75 early fragments were searched again, about three times as hard and from another seed. In rev-vdW-DF2 that found a state over 0.1 eV lower (3% of a mean formation energy) in 6 of them, by at most 0.8 eV. The larger ones among them had had about 50 to 65 starts on PET-MAD, where later ones have 112."], "first_starts_that_became_something_else_on_PET-MAD": {"Al(CH3CH(CH2)CH3)2Cl* + CH3CH(CH2)CH3*": 9, "Al(CH3CH(CH2)CH3)3* + Cl*": 9, "Al(CH3CH(CH2)CH3)2* + CH3CH(CH2)CH3* + Cl*": 6, "Al(CH3CH(CH2)CH3)Cl* + 2 CH3CH(CH2)CH3*": 5, "others": 2}, "formation_energy_eV": {"reaction": "Al(solid) + 12 CH4(g) + HCl(g) → Al(CH3CH(CH2)CH3)3Cl* + 11 H2(g)", "rev-vdW-DF2": 5.15, "r²SCAN+rVV10": 6.03, "optB88-vdW": 4.62, "RPBE": 8.79, "range": "4.17 eV, 68% of their mean size (1.41 eV without RPBE)", "signs": "agree"}, "in_rev-vdW-DF2": {"bonded": "Cl to 1 Al", "bonds_to_the_slab_Å": {"Cl41–Al(s)": [2.34]}, "own_bonds_Å": {"Al1–C2": 2.04, "C2–C5": 1.52, "C5–C7": 1.53, "C5–C11": 1.53, "Al1–C15": 1.99, "C15–C18": 1.55, "C18–C20": 1.53, "C18–C24": 1.53, "Al1–C28": 1.99, "C28–C31": 1.54, "C31–C33": 1.53, "C31–C37": 1.53, "Al1–Cl41": 2.4}, "bader_charge_e": -0.99, "bader_charges_e": {"Al1": 2.27, "C2": -0.66, "C5": 0.08, "C7": 0.02, "C11": 0.03, "C15": -0.65, "C18": 0.08, "C20": 0.02, "C24": 0.01, "C28": -0.66, "C31": 0.1, "C33": 0.01, "C37": 0.02, "Cl41": -0.88}, "work_function_eV": {"clean": 4.27, "with_it": 4.51}, "largest_move_of_a_slab_atom_Å": 0.17, "poses_and_their_eV_above_it_on_the_structures_mesh": [["Cl to 1 Al", 0.0], ["Cl to 1 Al", 0.05], ["Cl to 1 Al", 0.23]], "structure_Å": "Al1 0.00 0.00 4.05; C2 1.21 -0.86 2.65; H3 0.42 -1.37 2.05; H4 1.62 0.03 2.12; C5 2.32 -1.84 3.03; H6 2.85 -2.17 2.08; C7 1.77 -3.13 3.64; H8 1.31 -2.94 4.61; H9 1.01 -3.59 2.99; H10 2.58 -3.87 3.79; C11 3.41 -1.21 3.89; H12 4.21 -1.94 4.09; H13 3.00 -0.87 4.85; H14 3.86 -0.34 3.38; C15 -1.18 -1.36 4.91; H16 -0.53 -1.90 5.62; H17 -1.94 -0.86 5.54; C18 -1.88 -2.38 3.98; H19 -1.30 -2.48 3.03; C20 -1.94 -3.78 4.60; H21 -2.42 -4.50 3.92; H22 -2.53 -3.76 5.53; H23 -0.94 -4.16 4.84; C24 -3.29 -1.92 3.59; H25 -3.92 -1.85 4.49; H26 -3.28 -0.94 3.11; H27 -3.77 -2.65 2.91; C28 0.68 1.48 5.20; H29 -0.21 1.81 5.78; H30 1.32 0.97 5.95; C31 1.42 2.74 4.70; H32 1.69 3.35 5.59; C33 0.55 3.63 3.81; H34 1.06 4.59 3.60; H35 -0.42 3.86 4.28; H36 0.34 3.13 2.85; C37 2.73 2.42 3.99; H38 2.54 1.85 3.06; H39 3.27 3.34 3.71; H40 3.40 1.81 4.62; Cl41 -1.49 1.06 2.50; Al(s) -1.23 0.93 0.17"}, "run_times": ["a search for a fragment's poses with the learned potential PET-MAD (153 atoms): 1,429 s on 16 vCPUs (AMD EPYC).", "relaxations with a learned potential, and not DFT (153 atoms): 47 s on one shared H100.", "rev-vdW-DF2 relaxation of a slab, 5 runs (112 to 153 atoms): 58 to 1,015 s each on 16 vCPUs (AMD EPYC, Intel Xeon).", "rev-vdW-DF2 single point on a slab, with a search for lower electronic states, 3 runs (112 to 153 atoms): 33 to 612 s each on 16 vCPUs (AMD EPYC).", "r²SCAN+rVV10 single point on a slab, with a search for lower electronic states, 2 runs (112 to 153 atoms): 129 to 213 s each on 16 vCPUs (AMD EPYC).", "optB88-vdW single point on a slab, with a search for lower electronic states, 2 runs (112 to 153 atoms): 51 to 66 s each on 16 vCPUs (AMD EPYC).", "RPBE single point on a slab, with a search for lower electronic states, 2 runs (112 to 153 atoms): 94 to 126 s each on 16 vCPUs (Intel Xeon).", "rev-vdW-DF2 force constants of an adsorbate by finite differences in the DFT code, 7 runs (153 atoms): 1,018 to 2,439 s each on 16 vCPUs (AMD EPYC, Intel Xeon)."]}